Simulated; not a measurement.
{"material": "amorphous SiO₂/largely crystalline HfO₂ with an oxide layer of 50% Dy and 50% P", "family": "dipole layers between amorphous silica and largely crystalline hafnia", "design": {"dopant": "Dy", "codopant": "P", "share": 50}, "added_cations_1e14_per_cm2": {"Dy": 3.63, "P": 3.63}, "method": "Learned potentials made this structure. NEP89 quenched the two films, and PET-MAD relaxed them, and then, with every mass set to 25 u, melted the middle of the stack at 5000 K, held it at 3200 K for 4.5 ps, cooled it to 1400 K in 9 ps and then to 100 K, and relaxed it. r²SCAN in our DFT code at 500 eV (PAW, Γ point, dipole correction) then relaxed it for up to 12 steps, towards 0.12 eV/Å. Atoms tagged 0 stayed where the potentials put them, and those tagged 2 moved as one body. The undoped stacks' and crystalline oxides' values were calculated beforehand in our DFT code, with the same PAW files. A threshold shift is the vacuum step of a blank, which is the same stack with a layer of HfO₂, less this stack's. The learned potential is poor for open 4f shells, so it melted Y in place of Dy, and only the DFT relaxation tells the two apart. There Dy is trivalent, with its 4f electrons held in the core, so their levels are left out of the gap. In trials with P alone, no chain of bonds joined the silica to the hafnia in 3 of 16 cells. The shift of such a cell is that of two separate faces with the oxide between them, and not of a bonded gate stack.", "check_against_measurements": "This method missed its check: for six elements, differences between mean shifts were 0.32 V off, where 0.25 was allowed and predicting no change gives 0.44. That supports a large change's direction, and not its size. The other quantities are unchecked. Measured with Dy alone, in other stacks: about −0.25 V from a 1 nm cap, of which an unknown share reached the interface (Van Elshocht et al., Journal of Vacuum Science and Technology B 27, 209, 2009). No measured shift was compared for P.", "limits": "There is no silicon channel, gate metal or fixed charge, and the layer was put at the interface by hand. The potentials have no explicit long-range electrostatics. PET-MAD's energies favour large dipoles more than r²SCAN's do, so it probably exaggerates differences between layers. The slab's free faces can set its gap. The melt's height is fixed by an assumed volume for each oxide, which the added thickness mostly repeats.", "note": "This is one small glass. Its step scatters from glass to glass by 0.6 to 1.2 V, depending on the layer, so only the mean of many is a prediction. A state's shares are as our DFT code divides it among the atoms, and another division would give other shares.", "caution": "Some of these results are doubtful; see the notes after them.", "zero_of_the_shifts": "The blank only adds HfO₂ to HfO₂, which should shift nothing, yet its vacuum step lies 0.26 ± 0.05 V from that of the stack with no layer, for an unknown cause. So the zero of these shifts is unsure by about that much, and those from the blank were mostly more negative than the measured ones. This layer's mean shift is negative from the blank and positive from the stack with no layer, so the calculation doesn't show which way it moves a threshold.", "threshold_shift_of_all_cells_V": {"mean": -0.204, "standard_error": 0.08, "cells": 128, "mean_from_the_stack_with_no_layer": 0.061}, "r2SCAN": {"vacuum_step_hafnia_less_silica_eV": -0.495, "slab_gap_eV": 4.28, "highest_filled_state_shares": {"Si": 0.0, "O": 0.95, "Hf": 0.05, "Dy": 0.0, "P": 0.0}, "lowest_empty_state_shares": {"Si": 0.0, "O": 0.41, "Hf": 0.57, "Dy": 0.02, "P": 0.0}, "threshold_shift_V": -0.878, "largest_force_left_eV_per_angstrom": 0.149, "dopants": {"Dy": {"effective_coordination_number": 6.17, "oxygen_bond_angstrom": 2.317, "share_of_its_oxygens_on_Si": 0.18, "share_of_its_oxygens_on_Hf": 0.41}, "P": {"effective_coordination_number": 3.89, "oxygen_bond_angstrom": 1.541, "share_of_its_oxygens_on_Si": 0.06, "share_of_its_oxygens_on_Hf": 0.38}}, "Si_O_Si_bridges": 46, "oxygens_on_one_Si": 4, "O_O_bonds": 0}, "structure_from_the_learned_potentials": {"cell_angstrom": [10.5, 10.5, 30.0], "elements": "Si Si Si O Si O Si O O O O Si Si Si Si O O Si O Si Si O O Si O Si O O Si O O Si O Si O Si Si O Si Si Si O O O O O O O O Si O O O O Si O O O O O O O O O O O O O O O O O O Hf Hf O O O O O O O O O Hf O O O O O O O O Hf O O O Hf O Hf O O Hf O Hf Hf Hf O O O Hf O O Hf Hf O O Hf O O Hf Hf O O O Hf Hf O O Hf Hf O Hf O O O O Hf Hf O O Hf O O O O Dy P P P Dy O O Dy O O O P Dy O O O O O O O O O", "tags": "101111000111011101011101101001101000010001110000010101001001000001010111211112112111222122212111221211221122222222112222112121111211212112121221111111111111111111111111", "positions_angstrom": [[2.54, 6.754, 11.707], [4.583, 10.281, 6.39], [5.434, 5.974, 11.382], [8.28, 10.258, 12.149], [9.425, 9.095, 12.178], [8.228, 3.888, 10.363], [7.96, 3.932, 8.776], [3.571, 0.845, 5.632], [2.392, 4.998, 7.894], [0.517, 3.144, 14.02], [5.744, 6.724, 9.977], [7.858, 6.561, 13.248], [2.43, 1.911, 6.149], [2.785, 1.342, 11.617], [5.315, 2.75, 10.788], [2.945, 0.739, 10.113], [4.439, 0.126, 7.993], [0.17, 2.898, 12.455], [9.932, 1.533, 7.649], [9.099, 4.902, 11.283], [8.192, 1.251, 11.469], [4.116, 6.461, 12.258], [4.771, 2.489, 9.171], [1.922, 9.304, 12.943], [5.516, 4.358, 11.124], [3.667, 1.329, 8.795], [2.927, 6.293, 10.148], [2.744, 3.464, 5.721], [8.448, 7.494, 6.947], [8.809, 7.837, 13.007], [2.354, 8.641, 14.379], [3.612, 7.319, 6.677], [1.536, 6.246, 12.802], [7.721, 10.218, 6.209], [0.664, 5.128, 6.028], [2.115, 6.365, 8.726], [6.062, 6.389, 8.416], [9.204, 2.158, 12.366], [2.249, 4.91, 6.269], [8.604, 1.15, 8.502], [9.87, 1.815, 6.045], [1.381, 2.118, 11.727], [9.877, 8.646, 10.673], [8.909, 6.297, 10.481], [9.361, 3.34, 5.707], [0.924, 1.578, 5.58], [7.606, 2.42, 8.317], [9.434, 7.773, 8.225], [8.337, 8.736, 5.907], [9.852, 7.356, 9.704], [4.711, 6.505, 7.556], [4.105, 2.284, 11.78], [7.852, 10.403, 7.821], [6.665, 1.86, 11.216], [9.651, 4.77, 6.451], [9.295, 4.494, 8.024], [0.667, 6.513, 9.402], [6.132, 10.405, 5.863], [3.072, 6.178, 5.621], [8.497, 5.164, 12.763], [4.128, 8.732, 6.091], [7.008, 7.414, 7.641], [8.808, 6.131, 6.117], [6.715, 4.896, 8.405], [2.352, 7.602, 7.687], [2.715, 0.208, 12.756], [8.712, 0.802, 5.465], [2.452, 8.408, 11.69], [2.51, 1.845, 7.776], [8.928, 0.977, 10.045], [6.45, 6.686, 12.468], [0.028, 4.227, 11.523], [8.686, 1.647, 24.461], [3.502, 6.993, 20.367], [8.565, 0.016, 20.391], [4.696, 5.389, 20.613], [5.489, 9.618, 14.222], [8.656, 3.398, 22.507], [8.104, 4.144, 15.718], [6.265, 3.22, 18.688], [1.001, 8.633, 24.535], [1.822, 6.404, 19.444], [7.399, 4.981, 20.248], [1.518, 3.269, 19.379], [4.81, 5.135, 22.991], [8.689, 8.64, 24.471], [8.653, 10.387, 22.515], [2.06, 8.631, 20.604], [5.93, 3.389, 22.695], [3.44, 1.64, 24.473], [8.658, 6.898, 22.505], [4.437, 1.498, 20.859], [0.686, 6.892, 22.706], [1.423, 3.31, 15.752], [4.488, 10.452, 18.718], [4.916, 9.153, 16.524], [3.441, 8.631, 24.461], [7.4, 6.889, 24.087], [1.322, 1.691, 16.917], [10.066, 5.144, 22.992], [5.123, 5.569, 15.062], [6.954, 7.306, 19.444], [7.394, 3.393, 24.087], [3.406, 6.869, 22.513], [8.573, 6.684, 20.397], [3.313, 10.296, 20.473], [10.066, 8.638, 23.004], [3.4, 10.392, 22.516], [3.401, 3.38, 22.507], [3.439, 5.126, 24.467], [10.066, 1.641, 22.999], [0.999, 1.642, 24.529], [0.996, 5.141, 24.525], [7.397, 10.391, 24.095], [5.925, 8.769, 18.424], [6.746, 9.972, 19.829], [0.678, 3.391, 22.709], [2.15, 10.387, 24.105], [6.25, 8.636, 24.519], [0.679, 10.388, 22.721], [8.388, 3.235, 20.33], [5.849, 5.437, 18.893], [6.245, 5.14, 24.516], [9.866, 6.799, 18.861], [8.686, 5.148, 24.458], [0.537, 4.946, 18.91], [5.935, 1.429, 19.583], [4.603, 7.221, 18.641], [7.208, 1.72, 21.105], [2.149, 6.883, 24.098], [0.691, 8.324, 19.193], [1.642, 8.464, 17.454], [4.809, 1.64, 22.997], [9.592, 8.654, 20.779], [6.247, 1.646, 24.52], [9.526, 3.448, 18.549], [4.579, 8.708, 20.861], [4.817, 8.635, 22.994], [0.446, 1.809, 18.826], [5.925, 10.39, 22.71], [7.661, 9.222, 17.319], [2.15, 3.387, 24.096], [5.932, 6.885, 22.696], [9.881, 5.002, 20.787], [7.21, 5.876, 17.246], [4.436, 4.88, 17.421], [0.899, 7.279, 15.655], [8.101, 5.646, 16.021], [3.99, 5.192, 15.998], [5.206, 10.393, 15.503], [2.73, 10.329, 17.13], [9.898, 8.937, 16.142], [8.089, 1.446, 18.898], [7.669, 2.382, 16.91], [9.77, 9.901, 18.517], [9.505, 6.202, 16.072], [3.872, 0.656, 15.501], [9.06, 9.808, 17.035], [4.456, 7.576, 14.353], [3.263, 3.918, 15.46], [0.981, 4.79, 16.919], [7.46, 6.477, 14.818], [1.781, 0.289, 19.201], [0.301, 9.552, 12.923], [9.075, 0.751, 16.533], [9.943, 1.601, 20.731], [3.038, 6.43, 15.857], [6.273, 0.846, 16.052]]}, "structure_after_r2SCAN": {"cell_angstrom": [10.5, 10.5, 30.0], "elements": "Si Si Si O Si O Si O O O O Si Si Si Si O O Si O Si Si O O Si O Si O O Si O O Si O Si O Si Si O Si Si Si O O O O O O O O Si O O O O Si O O O O O O O O O O O O O O O O O O Hf Hf O O O O O O O O O Hf O O O O O O O O Hf O O O Hf O Hf O O Hf O Hf Hf Hf O O O Hf O O Hf Hf O O Hf O O Hf Hf O O O Hf Hf O O Hf Hf O Hf O O O O Hf Hf O O Hf O O O O Dy P P P Dy O O Dy O O O P Dy O O O O O O O O O", "tags": "101111000111011101011101101001101000010001110000010101001001000001010111211112112111222122212111221211221122222222112222112121111211212112121221111111111111111111111111", "positions_angstrom": [[2.601, 6.714, 11.692], [4.583, 10.281, 6.39], [5.489, 5.909, 11.343], [8.378, 10.286, 12.187], [9.508, 9.111, 12.184], [8.237, 3.881, 10.352], [7.96, 3.932, 8.776], [3.571, 0.845, 5.632], [2.392, 4.998, 7.894], [0.661, 3.055, 13.792], [5.754, 6.718, 9.97], [7.967, 6.53, 13.161], [2.43, 1.911, 6.149], [2.8, 1.286, 11.557], [5.324, 2.709, 10.781], [3.01, 0.642, 10.087], [4.439, 0.126, 7.993], [0.22, 2.859, 12.262], [9.932, 1.533, 7.649], [9.174, 4.895, 11.191], [8.209, 1.239, 11.456], [4.167, 6.385, 12.198], [4.771, 2.489, 9.171], [2.029, 9.24, 12.928], [5.562, 4.31, 11.088], [3.667, 1.329, 8.795], [2.926, 6.225, 10.141], [2.744, 3.464, 5.721], [8.448, 7.494, 6.947], [8.848, 7.834, 12.925], [2.573, 8.55, 14.305], [3.612, 7.319, 6.677], [1.617, 6.219, 12.841], [7.721, 10.218, 6.209], [0.664, 5.128, 6.028], [2.115, 6.365, 8.726], [6.062, 6.389, 8.416], [9.22, 2.207, 12.28], [2.249, 4.91, 6.269], [8.604, 1.15, 8.502], [9.87, 1.815, 6.045], [1.366, 2.015, 11.51], [9.914, 8.676, 10.658], [8.922, 6.298, 10.421], [9.361, 3.34, 5.707], [0.924, 1.578, 5.58], [7.606, 2.42, 8.317], [9.434, 7.773, 8.225], [8.337, 8.736, 5.907], [9.869, 7.389, 9.698], [4.711, 6.505, 7.556], [4.088, 2.266, 11.749], [7.852, 10.403, 7.821], [6.671, 1.817, 11.208], [9.651, 4.77, 6.451], [9.295, 4.494, 8.024], [0.684, 6.545, 9.412], [6.132, 10.405, 5.863], [3.072, 6.178, 5.621], [8.637, 5.158, 12.68], [4.128, 8.732, 6.091], [7.008, 7.414, 7.641], [8.808, 6.131, 6.117], [6.715, 4.896, 8.405], [2.352, 7.602, 7.687], [2.735, 0.191, 12.728], [8.712, 0.802, 5.465], [2.478, 8.347, 11.638], [2.51, 1.845, 7.776], [8.93, 0.947, 10.034], [6.517, 6.627, 12.421], [0.116, 4.215, 11.352], [8.998, 1.104, 23.847], [3.8, 6.453, 19.782], [8.872, -0.524, 19.801], [4.972, 4.826, 20.068], [5.935, 9.358, 13.894], [8.968, 2.855, 21.892], [8.068, 3.755, 15.156], [6.727, 2.712, 18.178], [1.313, 8.09, 23.92], [2.103, 5.836, 18.954], [7.696, 4.461, 19.759], [1.805, 2.69, 18.757], [5.122, 4.592, 22.376], [9.002, 8.096, 23.856], [8.965, 9.843, 21.9], [2.39, 8.088, 20.028], [6.242, 2.846, 22.08], [3.752, 1.097, 23.859], [8.971, 6.354, 21.891], [4.776, 0.951, 20.233], [0.998, 6.349, 22.091], [1.799, 2.859, 15.349], [4.734, 9.904, 18.141], [5.155, 8.66, 16.044], [3.754, 8.087, 23.847], [7.712, 6.345, 23.473], [1.515, 1.141, 16.325], [10.378, 4.6, 22.378], [5.459, 5.085, 14.466], [7.196, 6.806, 19.03], [7.706, 2.85, 23.473], [3.719, 6.326, 21.899], [8.868, 6.149, 19.806], [3.593, 9.775, 19.849], [10.378, 8.095, 22.39], [3.712, 9.849, 21.902], [3.713, 2.837, 21.893], [3.752, 4.583, 23.853], [10.379, 1.098, 22.385], [1.311, 1.098, 23.915], [1.309, 4.598, 23.911], [7.71, 9.847, 23.481], [6.165, 8.205, 17.97], [7.056, 9.477, 19.234], [0.99, 2.848, 22.094], [2.463, 9.844, 23.49], [6.563, 8.093, 23.904], [0.991, 9.845, 22.107], [8.645, 2.694, 19.726], [6.158, 4.854, 18.399], [6.557, 4.596, 23.902], [10.163, 6.245, 18.275], [8.999, 4.604, 23.843], [0.835, 4.402, 18.397], [6.228, 0.869, 18.917], [4.897, 6.6, 18.043], [7.501, 1.168, 20.466], [2.462, 6.34, 23.483], [0.986, 7.765, 18.644], [1.941, 7.833, 16.944], [5.121, 1.097, 22.382], [9.907, 8.109, 20.199], [6.559, 1.103, 23.906], [9.822, 2.936, 17.898], [4.91, 8.183, 20.19], [5.13, 8.091, 22.38], [0.686, 1.239, 18.248], [6.237, 9.847, 22.096], [7.903, 8.579, 16.79], [2.462, 2.844, 23.481], [6.244, 6.342, 22.082], [10.188, 4.443, 20.19], [7.638, 5.362, 16.969], [4.864, 4.263, 16.808], [1.201, 6.627, 15.139], [8.318, 5.186, 15.616], [4.367, 4.671, 15.426], [5.534, 10.026, 15.198], [2.856, 9.745, 16.454], [10.154, 8.264, 15.631], [8.51, 0.91, 18.306], [8.111, 1.908, 16.378], [10.028, 9.322, 17.929], [9.772, 5.544, 15.486], [4.234, 0.317, 15.154], [9.293, 9.17, 16.468], [4.921, 7.252, 14.207], [3.601, 3.438, 14.854], [1.39, 4.396, 16.411], [7.6, 6.347, 14.728], [2.017, -0.285, 18.594], [0.406, 9.487, 12.918], [9.27, 0.083, 15.883], [10.249, 1.063, 20.155], [3.44, 5.938, 15.399], [6.536, 0.382, 15.985]]}, "notes_on_the_results": {"known_limit": "Where our DFT code holds a lanthanide's 4f shell in the core, it uses pslibrary's PAW files with an added f projector. That projector was set by agreement with VASP, so a repeat in VASP isn't wholly independent. "}, "run_times": ["melt and quench of 2 cells with the learned potential PET-MAD, 64 runs (168 atoms): 2,572 to 6,268 s each on 4 vCPUs (AMD EPYC, Intel Xeon).", "r²SCAN relaxation in our DFT code, 128 runs (168 atoms): 143 to 1,090 s each on 16 vCPUs (AMD EPYC, Intel Xeon).", "HSE06 single point in our DFT code, 4 runs (168 atoms): 658 to 1,428 s each on 16 vCPUs (AMD EPYC, Intel Xeon)."]}